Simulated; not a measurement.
{"formula": "RbHClF", "space_group": "Ima2", "property": "spin–orbit splittings at the band edges", "method": {"name": "r²SCAN with spin–orbit coupling", "program": "dft", "known_error": "In our tests on 11 semiconductors with no atom heavier than tellurium, r²SCAN's split-off energies were typically 5% under the measured ones (in Carrier and Wei, arXiv:cond-mat/0403409), while its gaps are usually too narrow, and its spin splittings have had only one test against measurement (Sakano et al., arXiv:1205.3005)."}, "notes": ["The bands, and so the gap, were made self-consistent with spin–orbit coupling, with no atom moved.", "The remaining notes are on the crystal's structure and ground state.", "The gap of a halide in r²SCAN is typically 25 to 35% too narrow, by our tests."], "values": {"r²SCAN_gap_without_the_coupling_eV": 5.68, "r²SCAN_gap_with_the_coupling_eV": 5.67, "valence_top_at": "Γ", "conduction_bottom_at": "Γ", "valence_spin_splitting_meV": 0, "valence_spin_splitting_coefficient_α_eV_Å": "under 0.05", "conduction_spin_splitting_meV": 0, "conduction_spin_splitting_coefficient_α_eV_Å": "under 0.05"}, "structure": {"cell": {"a": 7.913, "b": 6.609, "c": 6.647}, "sites": [["Rb", "4a", 0, 0, 0], ["H", "4b", 0.25, 0.054, 0.4249], ["Cl", "4b", 0.25, 0.6267, 0.127], ["F", "4b", 0.25, 0.1567, 0.3154]], "relaxed_in": "r²SCAN", "starting_structure": "a calculated one, made by putting other elements into a structure from the Materials Project or the Crystallography Open Database and relaxing it with the learned potential PET-OMat"}, "ground_state": {"method": "r²SCAN", "program": "dft", "energy_above_hull_meV_per_atom": 11, "magnetic_order": "none"}, "notes_on_the_results": {"notes": ["Without the coupling, the valence edge at Γ has three levels within 212 meV. With it, the second pair of levels there lies 168 meV lower than the first, and the third 251 meV lower. The closest fit to one threefold level has a split-off energy of 99 meV. That doesn't count as a value, since unrelated levels can fit an energy so far under their spread by chance.", "Without the coupling, the conduction edge isn't a threefold level that lies clear of the other bands, so it gets no split-off energy.", "Spins at the valence edge: the band's two branches lie within 1 meV of each other. Near Γ they have no splitting that is linear in k, or one with a coefficient under 0.05 eV Å. The fit gives about 0.042, which is too small to be resolved here.", "Spins at the conduction edge: the band's two branches lie within 1 meV of each other. Near Γ they have no splitting that is linear in k, or one with a coefficient under 0.05 eV Å."]}, "run_times": {"this_property": ["r²SCAN+SOC single point with band energies (8 atoms, 4×4×4 k-mesh, with a search for the band edges over many further k-points): 27 s on 16 vCPUs (Intel Xeon)."]}}